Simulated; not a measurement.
{"formula": "Ca2MnIr3Si4", "space_group": "P-4m2", "property": "orbital make-up of the electronic states", "method": {"name": "r²SCAN, with Löwdin's projections of the states", "program": "our DFT code", "known_error": "In our tests on 61 crystals, our DFT code and VASP agreed within 0.05 eV on a centre and 1 point on a share nine times in ten, but another choice of orbitals often changes a share by 10 to 60% of itself, and typically moves a centre by 0.1 eV, or by 0.3 for an early metal's d and 0.7 for a metal's p."}, "notes": ["Our DFT code projects the states on free atoms' orbitals, made orthogonal by Löwdin's method, and our own script averages over energy, so counts and shares are approximate.", "A shell's centre is the mean energy of the middle 80% of its filled states, over all its element's atoms, and its marks are the means around their 10% and 90% points. Its count includes its share of the bonds, so a formally empty shell has one too.", "Energies are from the Fermi level, and states are counted down to −12 eV, or −17 for Si 3p. A shell may have gaps between its marks, so its centre is a mean and needn't be a level. Weight in a distant band can pull a mark far out, and the centre too.", "Densities of states are of both spins, and are converged to about 5%, except beside narrow peaks and in dips. Those at the Fermi level are averaged over about 0.1 eV, so beside a steep edge they take in its tail.", "The rest of the states lies in shells that aren't named, such as most elements' outer s, or in no orbital, as between the atoms. Most metals' empty p shells aren't projected on, so their neighbours' counts and shares take in part of that weight.", "The empty d shell of Ca is projected on for the shares, and not for the counts.", "The d shell of Ca is wide enough to take in part of the neighbours' states, so its weight at the Fermi level can be too high.", "These states are calculated without spin–orbit coupling, which would split Ir 5d.", "The remaining notes are on the crystal's structure and ground state.", "r²SCAN can give a metal moments that are too large, or that the real one lacks, and can choose the wrong order."], "structure": {"cell": {"a": 4.045, "c": 10.261}, "sites": [["Ca", "2g", 0, 0.5, 0.2507], ["Mn", "1a", 0, 0, 0], ["Ir", "1b", 0.5, 0.5, 0], ["Ir", "2g", 0, 0.5, 0.6264], ["Si", "1c", 0.5, 0.5, 0.5], ["Si", "1d", 0, 0, 0.5], ["Si", "2g", 0, 0.5, 0.8664]], "relaxed_in": "r²SCAN", "starting_structure": "a calculated one from the Alexandria database"}, "values": {"filled_shells": {"Mn 3d": {"electrons_per_atom": 5.7, "centre_eV": -2.85, "lower_mark_eV": -4.7, "upper_mark_eV": -1.0}, "Ir 5d": {"electrons_per_atom": 8.2, "centre_eV": -3.44, "lower_mark_eV": -5.8, "upper_mark_eV": -1.5}, "Si 3p": {"electrons_per_atom": 3.0, "centre_eV": -3.96, "lower_mark_eV": -6.9, "upper_mark_eV": -0.8}}, "states_at_the_fermi_level_per_eV_per_atom": 0.5, "mean_states_per_eV_per_atom_in_ranges_from_the_fermi_level": {"−1.5 to 0 eV": 0.45, "−0.3 to 0 eV": 0.48, "0 to 0.3 eV": 0.52, "0 to 1.5 eV": 0.5}, "shares_at_the_fermi_level_percent": {"Ir 5d": 31, "Si 3p": 30, "Mn 3d": 13, "Ca 3d": 13, "the rest": 13}, "states_at_the_fermi_level_per_eV_per_atom_of_its_element": {"Ca 3d": 0.32, "Mn 3d": 0.66, "Ir 5d": 0.51, "Si 3p": 0.38}}, "ground_state": {"method": "r²SCAN", "program": "our DFT code", "energy_above_hull_meV_per_atom": 76, "magnetic_order": "antiferromagnetic"}, "notes_on_the_results": {"notes": ["Within 1.5 eV of the Fermi level the density of states, per eV and atom and averaged over about 0.1 eV, is highest (0.58) at +0.95 eV. Within 1.5 eV of the Fermi level it is lowest (0.42) at −0.45 eV."]}, "run_times": {"this_property": ["Our DFT code, r²SCAN single point with density of states, 2 runs (20 atoms, 243 k-points, 1,024-point k-mesh for the density of states, spin-polarised): 90 to 93 s each on 16 vCPUs (AMD EPYC).", "Of these, the runs added for the analysis of the shells (methods run: r²SCAN) used 25 vCPU-minutes.", "Of these, the runs added for the analysis of the Fermi level (methods run: r²SCAN) used 24 vCPU-minutes.", "A calculation may also rest on runs that weren't added for it."]}}